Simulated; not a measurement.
{"formula": "Y4Mg3Pt2", "space_group": "P2/m", "property": "plasma frequency and Fermi velocity", "method": {"name": "r²SCAN", "program": "The DFT code and BoltzTraP2 26.3.1", "known_error": "In our tests on 28 metals, its plasma frequencies missed the measured ones by 13% in the median and were mostly too high, most of all in the magnets Fe and FeSn, at 1.7 and 2.6 times the measured."}, "notes": ["BoltzTraP2 interpolated the bands from 14617 irreducible k-points. The sums over the Fermi surface are at 300 K, without spin–orbit coupling. The plasma frequency is Drude's, unscreened. All electrons are taken to have one mean free path λ, which isn't calculated. Correlations that make electrons heavier are left out."], "values": {"plasma_frequency_eV": 2.97, "rms_fermi_velocity_1e5_m_per_s": 3.56, "resistivity_times_mean_free_path_1e-16_ohm_m2": 21.1, "lowest_plasma_frequency_eV": 2.38, "highest_plasma_frequency_eV": 3.39, "resistivity_times_mean_free_path_along_best_axis_1e-16_ohm_m2": 17.3, "resistivity_times_mean_free_path_along_worst_axis_1e-16_ohm_m2": 30.3}, "structure": {"cell": {"a": 7.559, "b": 3.728, "c": 8.422, "beta": 106.14}, "sites": [["Y", "2m", 0.0701, 0, 0.7149], ["Y", "2m", 0.3894, 0, 0.1705], ["Mg", "1b", 0, 0.5, 0], ["Mg", "2n", 0.3008, 0.5, 0.5121], ["Pt", "2n", 0.3275, 0.5, 0.8778]], "relaxed_in": "r²SCAN", "starting_structure": "a calculated one, made by putting other elements into a structure from the Materials Project or the Crystallography Open Database and relaxing it with the learned potential PET-OMat"}, "ground_state": {"method": "r²SCAN", "program": "dft", "energy_above_hull_meV_per_atom": 46, "magnetic_order": "none"}, "notes_on_the_results": {"notes": ["The plasma frequency is 3.39 eV along b, 3.06 at 9° from the normal to the ab plane and 2.38 at 9° from a, with a root mean square of 2.97. On their own k-mesh, these sums have 0.68 states per eV and atom at the Fermi level.", "The resistivity times λ is 17.3 × 10⁻¹⁶ Ω m² along b, 19.5 at 9° from the normal to the ab plane and 30.3 at 9° from a, with a harmonic mean of 21.1."]}, "run_times": {"this_property": ["r²SCAN single point with band energies, 23 runs (9 atoms, 192 k-points): from 10 s (bands at 100 k-points) to 48 s (bands at 1,296 k-points) on 16 vCPUs (AMD EPYC), summing to 10 min.", "BoltzTraP2, band interpolation and Boltzmann transport, 4 runs (9 atoms, 8 bands): from 3 s (100 irreducible k-points) to 15 s (1,862 irreducible k-points) on 4 vCPUs (AMD EPYC), summing to 26 s.", "BoltzTraP2, band interpolation and Boltzmann transport, 2 runs (9 atoms, 8 bands): 49 s (5,185 irreducible k-points) and 11 min (14,617 irreducible k-points) on 32 vCPUs.", "Together these used 8.9 vCPU-hours."]}}